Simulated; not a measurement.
{"step": "Ta((CH3)3CN)(N(CH3)2)* → Ta(N(CH3)2)* + (CH3)3CN*", "covered_by": "Al*, 24 in the cell, or 17.2 a nm²", "face": "Al₃Ta(110)", "about": "Part of a network of reactions for the thermal atomic layer deposition of Al3Ta on itself. The slab was cut from the crystal at rev-vdW-DF2's lattice (a = 3.846, c = 8.550 Å), and is 8.1 Å thick, with its lowest 57% of atoms held and Al outermost. In rev-vdW-DF2 it had the lowest surface energy of 23 endings of 9 low-index faces that aren't polar, each in its smallest cell, at chemical potentials midway between those of the film's equilibria with its two neighbouring solids. In rev-vdW-DF2's tests of this slab with Cl, CO and an adatom, a finer k-mesh than the energies' moved an energy of adsorption by up to 0.01 eV (0.7%), a wider cell (where the site was the same) by 0.01 eV (0.6%), and more held layers by 0.04 eV (2.3%), where the percentages are of those energies' mean size.", "method": "Plane-wave PAW DFT in our DFT code. rev-vdW-DF2 made the structures and vibrations, from starts that learned potentials proposed, and r²SCAN+rVV10, optB88-vdW and RPBE are single points on those structures. optB88-vdW is close kin to rev-vdW-DF2, so their agreement shows little. RPBE has no dispersion, so it binds large fragments too weakly, to the slab and to each other. A star marks what is adsorbed. Energies are electronic, with no zero-point energy unless they say so. PET-MAD ran with D3 dispersion. The slab is Al66Ta18, with its lowest 48 atoms held, in a cell of 1.40 nm² by 30 Å, with a dipole correction. Its k-mesh is 2×2 shifted for structures and 3×3 for energies, which are extrapolated from a Gaussian smearing of 0.2 eV. Each energy had a search for lower electronic states. rev-vdW-DF2's also tested for a magnet, and the other methods have spin only where it found one. In a bond or a structure the slab's atoms are marked (s) and the layer's (l), and z is from the slab's highest atom under the layer alone. Atoms count as bonded within 1.22 times the sum of their covalent radii plus 0.1 Å, and hollows of different stacking aren't told apart. Wavenumbers are with the slab held still, so by the reduced mass the stretch of a bond to one of its atoms is too low, by up to about half where that atom is much the lighter. The layer is held still too, so the stretch of a heavy atom's bond to one of its light atoms can be several times too low. The layer serves as the surface. Its atoms stay near their places in the lowest arrangement found in which all touch the slab, and none of the slab's moves by over about 1.8 Å. Each energy is taken against that layer alone. Whatever the equation names is added to the whole layer. Whether such a layer would form, or last at a process's temperature, isn't tested here. Each reactant and product is at its lowest found, in a cell of its own with the whole layer.", "the_layer_alone_in_rev-vdW-DF2": {"copies_by_their_bonds": {"Al to 1 Al": 12, "Al to 5 Al": 6, "Al to 4 Al and 1 Ta": 6}, "contacts_of_bonding_length_between_copies": {"Al–Al": 72}}, "search": "The learned potential PET-MAD began 18 scans and 40 guesses with the bonds half made, and refined the lowest. DFT tried 3 of its lowest paths, and a lower one may exist. Moves between sites are taken to be faster than the step.", "known_errors": ["Against 15 barriers of small molecules on Ru, Rh, Ir and NiAl, derived from measurements (three are those of functionals that match molecular beams, one of them RPBE), the mean absolute error was 0.41 eV (46% of the mean size) in rev-vdW-DF2, 0.50 (55%) in r²SCAN+rVV10, 0.35 (39%) in optB88-vdW and 0.16 (18%) in RPBE. On average rev-vdW-DF2 put the 7 from the gas 0.56 eV (77%) too low, the 5 splittings on the surface 0.29 eV (31%) too low and the 3 recombinations 0.28 eV (22%) too high. In rev-vdW-DF2, 29 differences between them of over 0.2 eV (0.87 on average) were 58% off, and 86% had the right sign. So rev-vdW-DF2 missed our pass mark (0.2 eV and 25%, with differences under 50% off and 85% right in sign). RPBE met it. Trends between faces are barely tested. No measured case had a halogen, a precursor or a large ligand, or was on Mo or a silicide.", "In all 26 whole reactions that were checked against tabulated enthalpies (of metal halides, carbonyls and RuO₄), all four methods put the way from the gaseous precursor to the film too far uphill, by a mean 1.6 to 1.9 eV a molecule (47% to 57% of the mean size). Their spread doesn't show this error, and how it's shared among the steps is unknown.", "That check is of clean faces. Among spectators only two values were checked, water's binding among O on Ru and CO's barrier to burning among O on Rh (with 0.44 of a layer, against the measured 0.5), and the mean absolute error was 0.18 eV (20% of the mean size) in rev-vdW-DF2, 0.33 (37%) in r²SCAN+rVV10, 0.18 (21%) in optB88-vdW and 0.27 (30%) in RPBE. These are too few for a pass.", "A lower arrangement may exist. A fragment that is no step's reactant has seldom had such a start.", "Of 161 random states and tops on covered faces, a search twice as long from another seed found one lower by over 0.1 eV for 29 (18%), by 1.12 eV at most, and only a higher one for 25. It found one for 1 of the 2 that had none.", "In 14 random cases with no spin in the narrower cells, VASP's r²SCAN+rVV10 gave the saddles' heights over their two ends within 0.008 eV of this program's on average (1.0% of their mean size), and 0.04 eV at worst."], "outcome": "The top is a saddle that was converged on DFT's forces, with a negative curvature along its mode. DFT relaxations from its two sides gave the structures before and after it. Those could stop at 0.05 eV/Å, so either may be a shelf and no true minimum.", "top_above_the_reactants_eV": {"covered": {"optB88-vdW": 0.75, "RPBE": 0.75}, "clean": {"rev-vdW-DF2": 1.75, "r²SCAN+rVV10": 1.89, "optB88-vdW": 1.72, "RPBE": 1.73}}, "top_above_the_products_eV": {"covered": {"r²SCAN+rVV10": 1.12, "optB88-vdW": 1.1, "RPBE": 1.14}, "clean": {"rev-vdW-DF2": 0.71, "r²SCAN+rVV10": 0.82, "optB88-vdW": 0.7, "RPBE": 0.86}}, "reaction_energy_eV": {"covered": {"rev-vdW-DF2": -0.22, "r²SCAN+rVV10": -0.1, "optB88-vdW": -0.35, "RPBE": -0.39, "range": "0.29 eV, 109% of their mean size (0.25 eV without RPBE)", "signs": "agree"}, "clean": {"rev-vdW-DF2": 1.04, "r²SCAN+rVV10": 1.07, "optB88-vdW": 1.01, "RPBE": 0.87}}, "rise_of_the_top_from_the_clean_face_eV": {"r²SCAN+rVV10": -0.25, "optB88-vdW": -0.39, "RPBE": -0.2, "signs": "agree"}, "rates": {"about": "By transition-state theory, at kT/h over the highest in free energy of the top and the two sides, with no tunnelling, diffusion or count of equivalent paths. Where two fragments meet, a constant is per site, and is to be multiplied by both coverages. The adsorbate's atoms vibrate harmonically on a rigid slab, with imaginary modes and those under 50 cm⁻¹ raised to that, which understates the entropy of what is loosely bound. They leave out the layer's own vibrations and the entropy of its arrangements.", "°C": [200, 300, 400], "forward": {"rev-vdW-DF2_zero_point_change_to_the_top_eV": -0.01, "rev-vdW-DF2_prefactor_over_the_top_at_300_°C_per_s": "3.2e+12", "log10_rate_constant_per_s": {"rev-vdW-DF2": [4.0, 5.5, 6.5], "r²SCAN+rVV10": [1.7, 3.6, 4.9], "optB88-vdW": [4.6, 6.0, 7.0], "RPBE": [4.6, 6.0, 6.9], "range": [2.9, 2.4, 2.1], "range_without_RPBE": [2.9, 2.4, 2.1]}}, "backward": {"rev-vdW-DF2_zero_point_change_to_the_top_eV": -0.01, "rev-vdW-DF2_prefactor_over_the_top_at_300_°C_per_s": "8.8e+11", "log10_rate_constant_per_s": {"rev-vdW-DF2": [1.0, 2.9, 4.3], "r²SCAN+rVV10": [0.1, 2.1, 3.6], "optB88-vdW": [0.2, 2.3, 3.7], "RPBE": [-0.1, 2.0, 3.5], "range": [1.1, 0.9, 0.8], "range_without_RPBE": [0.9, 0.8, 0.7]}}}, "in_rev-vdW-DF2": {"apart": {"Ta((CH3)3CN)(N(CH3)2)*": "Ta to 6 Al; N to 2 Al", "Ta(N(CH3)2)*": "Ta to 6 Al", "(CH3)3CN*": "N to 3 Al"}, "along_the_path": {"before": {"eV_against_the_top_on_the_structures_mesh": -0.34, "parting_Ta1–N15_Å": 2.27, "bonded": "Ta to 6 Al; N to 2 Al"}, "top": {"eV_against_the_top_on_the_structures_mesh": 0.0, "parting_Ta1–N15_Å": 3.17, "bonded": "Ta to 6 Al; N to 2 Al"}, "after": {"eV_against_the_top_on_the_structures_mesh": -0.89, "parting_Ta1–N15_Å": 4.2, "bonded": "Ta to 6 Al; N to 3 Al"}}, "at_the_top": {"bonds_to_the_slab_Å": {"Ta1–Al(l)": [2.62, 2.74, 2.75, 2.8, 2.8, 2.82], "N15–Al(l)": [1.86, 1.86]}, "own_bonds_Å": {"C2–C6": 1.54, "C6–C7": 1.54, "C6–C11": 1.53, "C6–N15": 1.48, "Ta1–N20": 2.0, "C16–N20": 1.45, "N20–C21": 1.46}, "bader_charge_e": -1.9, "bader_charges_e": {"Ta1": 0.08, "C2": 0.0, "C6": 0.37, "C7": 0.02, "C11": 0.01, "N15": -1.79, "C16": 0.34, "N20": -1.13, "C21": 0.32}, "work_function_eV": {"the_layer_alone": 4.35, "with_it": 3.75}, "wavenumbers_cm-1": "35 52 65 74 82 88 100 112 126 138 148 207 215 232 257 258 286 290 297 330 341 391 453 488 524 630 768 884 898 922 925 940 1008 1015 1030 1053 1104 1122 1156 1191 1205 1228 1332 1335 1362 1382 1404 1410 1415 1419 1422 1428 1430 1439 1440 1450 1455 2870 2875 2907 2913 2916 2920 2930 2970 2974 2980 2986 2992 3001 3003 3052"}}, "doubts": ["Some of these results are doubtful; see the notes after them."], "notes_on_the_results": {"doubts": ["Ta((CH3)3CN)(N(CH3)2)* moves an atom of the slab or the layer by 1.01 Å, so it doesn't simply lie on the face as that was cut.", "Ta(N(CH3)2)* moves distant atoms of the slab or the layer by up to 0.53 Å, so its energy may include a change of the face itself.", "In rev-vdW-DF2 2 of 5 starts of Ta(N(CH3)2)* didn't stay as they were. The lowest of those moved an atom of the surface by 1.9 Å, 0.10 eV below the given state, which may be short-lived.", "On a rigid slab the saddle has no imaginary mode, so its lowest one is left out of the rates.", "The top moves distant atoms of the slab or the layer by up to 0.53 Å, so its energy may include a change of the face itself."]}, "run_times": ["a search for a fragment's layers with the learned potential PET-MAD (114 atoms): 2,377 s on 16 vCPUs (AMD EPYC).", "anneals by molecular dynamics, and relaxations with a learned potential, and not DFT (108 atoms): 143 s on one shared H100.", "relaxations with a learned potential, and not DFT (108 atoms): 1 s on one shared H100.", "rev-vdW-DF2 relaxation of a slab in our DFT code, 2 runs (108 atoms): 69 to 141 s each on 16 vCPUs (AMD EPYC, Intel Xeon).", "rev-vdW-DF2 single point on a slab in our DFT code, with a search for lower electronic states, 4 runs (108 to 132 atoms): 59 to 615 s each on 16 vCPUs (AMD EPYC, Intel Xeon).", "a search for a fragment's poses with the learned potential PET-MAD (132 atoms): 1,814 s on 16 vCPUs (Intel Xeon).", "a search for a step's saddles with the learned potential PET-MAD (132 atoms): 1,462 s on 16 vCPUs (AMD EPYC).", "rev-vdW-DF2 search for a saddle and its ends in our DFT code, with the learned potential PET-MAD choosing the steps, 2 runs (132 atoms): 1,931 to 6,552 s each on 16 vCPUs (AMD EPYC).", "r²SCAN+rVV10 single point on a slab in our DFT code, with a search for lower electronic states, 2 runs (108 to 132 atoms): 368 to 404 s each on 16 vCPUs (Intel Xeon).", "optB88-vdW single point on a slab in our DFT code, with a search for lower electronic states, 2 runs (108 to 132 atoms): 53 to 286 s each on 16 vCPUs (AMD EPYC, Intel Xeon).", "RPBE single point on a slab in our DFT code, with a search for lower electronic states, 2 runs (108 to 132 atoms): 61 to 70 s each on 16 vCPUs (AMD EPYC, Intel Xeon).", "rev-vdW-DF2 relaxation of a held top in our DFT code, with the learned potential PET-MAD choosing the steps (132 atoms): 303 s on 16 vCPUs (Intel Xeon).", "rev-vdW-DF2 force constants of an adsorbate by finite differences in our DFT code, 4 runs (132 atoms): 802 to 1,139 s each on 16 vCPUs (AMD EPYC, Intel Xeon)."]}